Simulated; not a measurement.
{"property": "formation energy and charge levels of a defect in a 2D semiconductor or insulator", "host": "monolayer MoSi₂N₄ (MoSi₂N₄ type (α₁))", "formula": "MoSi2N4", "defect": "Cr on a site of Mo", "symbol": "Cr_Mo", "series": ["Atoms on a site of Mo, in monolayer MoSi₂N₄, with what is put in changing", "Monolayers with Cr on the site of a cation, with the host changing"], "method": "Plane-wave PAW DFT in our DFT code, on a free-standing monolayer that repeats only in its plane, with no symmetry and no vibrations. r²SCAN+rVV10 made 69 rough relaxations in a cell of 112 sites at one k-point, from different sites, remade bonds, random moves and net spins, and from the lowest neutral shapes among 120 relaxations in the learned potential PET-MAD and in another. r²SCAN+rVV10 relaxed the lowest few at each charge in the main cell of 252 sites at Γ, and HSE06, which has no dispersion here, relaxed the lowest few of those, and each charge's shape at the next. r²SCAN+rVV10 also tried HSE06's lowest. rev-vdW-DF2 relaxed only r²SCAN+rVV10's lowest, or failing that HSE06's. Each of these three functionals has its own lattice, which is held. Forces were brought under 0.025 eV/Å. The charges from −2 to +2 were tried. The screened hybrid is a single point on HSE06's structure. It is r²SCAN with a share of exact exchange that follows the sheet's calculated screening, from 10% at short range to 100% at long range. Spin–orbit coupling is only in the values that name it, which are single points with any moment along the normal. Each listed charge's lowest state in the main cell was tested by our DFT code's search for lower electronic states. A charged cell is corrected to a lone defect by our own form of the dielectric-slab correction (after Komsa and others, Phys. Rev. X 4, 031044), with r²SCAN+rVV10's static polarisabilities and the far atoms' potentials.", "lab_check_and_known_error": "This kind missed its lab check for levels, sites and ionisation energies, and passed it for the type of doping. The levels were measured by tunnelling in Mo and W dichalcogenides on substrates, while these sheets are free, and are themselves uncertain by 0.1 to 0.35 eV. With spin–orbit shifts added, HSE06's one-electron levels missed 21 measured depths by 0.30 eV on average (14% of the gap, against a mark of 10%), mostly by being shallower, and ordered 87% of clearly different pairs rightly. Its charge transition levels missed 12 by 0.29 eV (15%), the screened hybrid's by 0.27 (14%), and both ordered only 55% rightly. HSE06 had the measured type of doping in 24 of 26 cases, and the site, shape or spin in 10 of 14, some of them measured on thicker crystals, and two hosts' ionisation energies missed by 3% on average. Before doubtful measurements were set aside those were 25 of 29, 10 of 15 and, for three hosts, 6%. No formation energy was checked against a measurement. In r²SCAN+rVV10, and mostly in Mo and W dichalcogenides, a cell about twice as large moved formation energies and levels by 0.02 eV on average (under 1% of the mean energy or gap), though a shallow carrier's can move by 0.2. In that functional VASP repeated 49 formation energies to 0.02 eV on average (0.7% of their mean size), and 99 levels to under 0.01 eV (0.3% of the gap). In 59 cases from across this kind, a search with three times the starts found an HSE06 state that was over 0.1 eV lower (4% of a typical gap) at 10 of 195 charges, by up to 0.85 eV, though at none in a Mo or W dichalcogenide.", "definitions": "A defect counts as named while its guests stay near their sites and no other atom leaves its own by most of a bond. Other defects of the same atoms, such as swaps, weren't searched in full. Charge transition levels are thermodynamic, between the lowest shapes and spins found at each charge, and include the weakly screened energy of charging a sheet in vacuum. Of the band gaps, only the screened hybrid's and G₀W₀'s have that energy too, so a level just beyond another method's edge (a negative depth) can be inside a free sheet's gap. The screened hybrid's depths can be a few tenths of an eV too large, as its gap is mostly wider than G₀W₀'s and lacks spin–orbit coupling. A substrate or a dielectric would narrow the gap, and make donors and acceptors shallower. A carrier spreads over the cell if its mean weight on the outer half of the atoms is over 60% of that on all. A charge that is only such a carrier isn't counted, and a method that doesn't hold a charge has no value for its levels. A defect that is positive at mid-gap acts as a donor, and one that is negative as an acceptor, while a neutral one may still be a deep trap. There two charges are given where a level lies within 0.1 eV, and a neutral defect's spread carrier counts as given up. The screening length is 2π times the in-plane polarisability. One-electron levels are Kohn–Sham eigenvalues above that method's valence band, aligned by the far atoms with no charge correction. They're among the ten bands on either side of the last filled one, less those that spread over the cell. Without spin or spin–orbit coupling each holds two electrons. HSE06's solid reservoirs have r²SCAN+rVV10's cells, which are scaled to its own minimum unless they hold layers, chains or molecules. In a limit that is rich in one of the host's elements, the monolayer sets the other's, and no further compound is considered. A method in which the monolayer is unstable against its elements has no such limits. Heights count from the bent sheet, and nearest atoms are in Å from the defect's middle, with z along the normal. Moments are Hirshfeld's. A small v is a vacancy.", "notes": ["The functionals differ over magnetic metals, and HSE06 suits them least, so formation energies from metallic Cr are less sure, though the levels don't rest on that. In HSE06, r²SCAN+rVV10 and rev-vdW-DF2 that metal has 3.2, 2.4 and 0.7 μB, and a cohesion of 2.8, 3.7 and 4.3 eV an atom.", "At the charge +2, r²SCAN+rVV10 didn't hold a further hole at the defect.", "In HSE06 the level to the charge -2 lies well inside the conduction band, and isn't listed.", "In the screened hybrid the charge +1 is stable over less than 0.15 eV, which is within the method's error."], "host_values": {"lattice_constants_Å": {"HSE06": [2.883], "r²SCAN+rVV10": [2.89], "rev-vdW-DF2": [2.903]}, "bonds_in_HSE06_Å": {"Si–N": [1.73, 1.74], "Mo–N": [2.07]}, "band_gap_eV": {"HSE06": 2.28, "screened hybrid": 2.85, "r²SCAN+rVV10": 1.9, "rev-vdW-DF2": 1.77, "r²SCAN+rVV10 with spin–orbit coupling": 1.9, "G₀W₀ from r²SCAN, on HSE06's structure": 2.65}, "valence_band_from_the_vacuum_eV": {"HSE06": -5.79, "screened hybrid": -6.03, "r²SCAN+rVV10": -5.47, "rev-vdW-DF2": -5.58, "r²SCAN+rVV10 with spin–orbit coupling": -5.47}, "static_screening_length_in_r²SCAN+rVV10_Å": 49.4, "formation_energy_eV_per_formula_unit": {"HSE06": -7.01, "r²SCAN+rVV10": -7.9, "rev-vdW-DF2": -7.17}}, "formation_energy_when_neutral_eV": {"from bcc Cr and bcc Mo": {"HSE06": 1.95, "r²SCAN+rVV10": 1.06, "rev-vdW-DF2": 0.78}}, "charge_with_the_Fermi_level_at_mid_gap": {"HSE06": "0", "screened hybrid": "0", "r²SCAN+rVV10": "0", "rev-vdW-DF2": "0"}, "charges_stable_within_the_gap": {"HSE06": [0, -1], "screened hybrid": [1, 0, -1]}, "charge_transition_levels": [{"transition": "(+1/0)", "from_the_vacuum_eV": {"HSE06": -5.94, "screened hybrid": -5.9}, "above_the_valence_band_eV": {"HSE06": -0.14, "screened hybrid": 0.13}, "below_the_conduction_band_eV": {"HSE06": 2.42, "screened hybrid": 2.72}}, {"transition": "(0/-1)", "from_the_vacuum_eV": {"HSE06": -3.83, "screened hybrid": -3.69, "r²SCAN+rVV10": -3.55, "rev-vdW-DF2": -3.68, "r²SCAN+rVV10 with spin–orbit coupling": -3.55}, "above_the_valence_band_eV": {"HSE06": 1.97, "screened hybrid": 2.34, "r²SCAN+rVV10": 1.92, "rev-vdW-DF2": 1.9, "r²SCAN+rVV10 with spin–orbit coupling": 1.92}, "below_the_conduction_band_eV": {"HSE06": 0.32, "screened hybrid": 0.51, "r²SCAN+rVV10": -0.02, "rev-vdW-DF2": -0.14, "r²SCAN+rVV10 with spin–orbit coupling": -0.02}}], "agreement_of_the_methods": "HSE06, r²SCAN+rVV10 and rev-vdW-DF2 agree on the sign of the formation energy from the elements, and span 1.17 eV, or 60% of the largest. HSE06, screened hybrid, r²SCAN+rVV10 and rev-vdW-DF2 agree on its charge at mid-gap. From the vacuum, the 2 functionals' (+1/0) levels span 0.04 eV, or 2% of HSE06's gap. From the vacuum, the 4 functionals' (0/-1) levels span 0.28 eV, or 12% of HSE06's gap.", "states": [{"charge": 1, "method": "HSE06", "net_spin_μB": 1, "structure": "One Cr lies on a site of Mo, with 6 N at 2.02 Å and 6 Mo at 2.87 Å.", "largest_moments_μB": ["Cr 1.35", "Mo -0.08", "Mo -0.08", "Mo -0.08", "Mo -0.08", "Mo -0.08", "Mo -0.08"], "Bader_charges_e": ["Cr +1.55"], "one_electron_levels_in_the_gap_eV": {"HSE06": ["1.69: up, empty, 60% on Mo, 28% on N, 9% on Cr", "2.02 (×2): up, empty, 35% on Mo, 33% on Cr, 29% on N", "0.30: down, empty, 50% on Mo, 32% on N, 11% on Cr, 6% on Si"]}, "charge_correction_eV": 1.07, "nearest_atoms": ["Cr 0.00 0.00 0.00", "N 0.00 1.63 1.20", "N 0.00 1.63 -1.20", "N 1.42 -0.82 1.20", "N 1.42 -0.82 -1.20", "N -1.42 -0.82 1.20", "N -1.42 -0.82 -1.20", "Mo -1.43 2.49 0.00", "Mo 1.44 -2.49 0.00", "Mo 2.87 -0.01 0.00", "Mo 1.43 2.49 0.00", "Mo -2.87 -0.01 0.00", "Mo -1.44 -2.48 0.00"]}, {"charge": 0, "method": "HSE06", "net_spin_μB": 0, "structure": "One Cr lies on a site of Mo, with 6 N at 2.02 Å and 6 Mo at 2.86 Å.", "Bader_charges_e": ["Cr +1.52"], "one_electron_levels_in_the_gap_eV": {"HSE06": ["2.07: empty, 61% on Mo, 23% on N, 15% on Cr"], "r²SCAN+rVV10 with spin–orbit coupling": ["1.69 (×2): empty"]}, "nearest_atoms": ["Cr 0.00 0.00 0.00", "N -1.40 -0.81 -1.20", "N 0.00 1.62 1.20", "N 0.00 1.62 -1.20", "N 1.40 -0.81 1.20", "N 1.40 -0.81 -1.20", "N -1.40 -0.81 1.20", "Mo -1.43 2.48 0.00", "Mo 1.43 -2.48 0.00", "Mo 2.86 0.00 0.00", "Mo 1.43 2.48 0.00", "Mo -1.43 -2.48 0.00", "Mo -2.86 0.00 0.00"]}, {"charge": -1, "method": "HSE06", "net_spin_μB": 1, "structure": "One Cr lies 0.09 Å sideways from a site of Mo, with 6 N at 2.00 (×2) and 2.04 (×4) Å and 6 Mo at 2.81 (×2), 2.86 (×2) and 2.96 (×2) Å.", "largest_moments_μB": ["Cr 1.42", "Mo -0.13", "Mo -0.13", "Mo -0.10", "Mo -0.10", "Mo 0.06", "Mo 0.06"], "Bader_charges_e": ["Cr +1.58"], "one_electron_levels_in_the_gap_eV": {"HSE06": ["1.21: up, filled, 48% on Mo, 32% on N, 18% on Cr", "2.18: up, empty, 58% on Mo, 26% on N, 14% on Cr", "0.36: down, filled, 51% on Mo, 31% on N, 13% on Cr, 5% on Si"], "r²SCAN+rVV10 with spin–orbit coupling": ["0.21: filled", "1.58: filled"]}, "charge_correction_eV": 1.1, "nearest_atoms": ["Cr 0.00 0.00 0.00", "N 0.00 1.58 1.21", "N 0.00 1.58 -1.21", "N 1.39 -0.89 1.20", "N 1.39 -0.89 -1.20", "N -1.39 -0.89 1.20", "N -1.39 -0.89 -1.20", "Mo -1.43 2.42 0.00", "Mo 1.43 2.42 0.00", "Mo 2.86 -0.09 0.00", "Mo -2.85 -0.09 0.00", "Mo 1.42 -2.60 0.00", "Mo -1.42 -2.60 0.00"]}], "run_times": ["r²SCAN+rVV10 single point in our DFT code (112 atoms): 21 s on 4 vCPUs (AMD EPYC).", "r²SCAN+rVV10 rough relaxations of the search, up to eight in turn, in our DFT code, 17 runs (112 atoms): 58 to 1,564 s each on 4 vCPUs (AMD EPYC, Intel Xeon).", "relaxations with a learned potential, and not DFT (112 atoms): 19 s on one shared H100.", "relaxations with the learned potential PET-MAD, and not DFT (112 atoms): 299 s on 16 vCPUs (AMD EPYC).", "r²SCAN+rVV10 single point in our DFT code, 5 runs (252 atoms): 38 to 118 s each on 16 vCPUs (AMD EPYC).", "r²SCAN+rVV10 relaxation in our DFT code, 6 runs (252 atoms): 53 to 390 s each on 16 vCPUs (AMD EPYC).", "HSE06 single point in our DFT code (252 atoms): 15 s on one H200.", "HSE06 relaxation in our DFT code, 3 runs (252 atoms): 16 to 64 s each on one H200.", "HSE06 relaxation in our DFT code (252 atoms): 32 s on one H100.", "HSE06 search for a lower electronic state in our DFT code (252 atoms): 74 s on one H100.", "screened hybrid single point in our DFT code (252 atoms): 31 s on one H200.", "screened hybrid single point with a search for a lower electronic state in our DFT code (252 atoms): 158 s on one H100.", "rev-vdW-DF2 single point in our DFT code (252 atoms): 52 s on 16 vCPUs (AMD EPYC).", "rev-vdW-DF2 relaxation with a search for a lower electronic state in our DFT code, 4 runs (252 atoms): 66 to 273 s each on 16 vCPUs (AMD EPYC).", "HSE06 search for a lower electronic state in our DFT code, 3 runs (252 atoms): 80 to 111 s each on one H200.", "r²SCAN+rVV10 search for a lower electronic state in our DFT code, 3 runs (252 atoms): 311 to 525 s each on 16 vCPUs (AMD EPYC).", "screened hybrid single point with a search for a lower electronic state in our DFT code, 3 runs (252 atoms): 64 to 179 s each on one H200.", "r²SCAN+rVV10 spin–orbit single point in our DFT code (252 atoms): 25 s on one H200.", "r²SCAN+rVV10 spin–orbit single point with a search for a lower electronic state in our DFT code, 3 runs (252 atoms): 25 to 61 s each on one H200."]}